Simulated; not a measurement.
{"formula": "Ca2Ir3In9", "space_group": "Cmcm", "property": "Mössbauer parameters", "of": {"nucleus": "193Ir"}, "method": {"name": "r²SCAN", "program": "dft", "known_error": "These runs use's own PAW data, which differ from the ground state's."}, "notes": ["Spin–orbit coupling is left out, which can move the gradients at and beside Ir and In. In our tests it moved some heavy elements' by next to nothing, and Bi's in Bi₂Se₃ by over half."], "caution": "Some of these results are doubtful; see the notes after them.", "values": {"sites": {"Ir1": {"isomer_shift_mm_per_s": -0.88, "quadrupole_splitting_mm_per_s": -0.66, "Vzz_1e21_V_per_m2": -4.27, "asymmetry": 0.02, "Vzz_axis": "at 48° to its shortest bond (to In)"}, "Ir2": {"isomer_shift_mm_per_s": -0.83, "quadrupole_splitting_mm_per_s": 0.27}}, "mean_isomer_shift_mm_per_s": -0.85}, "structure": {"cell": {"a": 14.044, "b": 8.141, "c": 10.472}, "sites": [["Ca", "8g", 0.1645, 0.1664, 0.25], ["Ir", "4a", 0, 0, 0], ["Ir", "8e", 0.3295, 0, 0], ["In", "4c", 0, 0.8868, 0.25], ["In", "8f", 0, 0.3301, 0.0619], ["In", "8g", 0.1114, 0.5517, 0.25], ["In", "16h", 0.1688, 0.1654, 0.574]], "relaxed_in": "r²SCAN", "starting_structure": "a guess, made by putting other elements into another crystal's structure, and relaxing or resizing it with learned potentials"}, "ground_state": {"method": "r²SCAN", "program": "dft", "energy_above_hull_meV_per_atom": 6, "magnetic_order": "none"}, "notes_on_the_results": {"notes": ["The parameters are for atoms at rest. Velocities are for the γ ray of 73 keV. The splitting has the sign of eQVzz, for the ground level's tabulated quadrupole moment Q of +751 mb (Stone, IAEA, INDC(NDS)-0833, 2021). A site's number counts its element's sites in the structure's order.", "At Ir2, a coarser mesh of k-points changes the quadrupole splitting by 0.09 mm/s.", "So its gradient, in 10²¹ V/m², isn't given as a value: Vzz = +1.75 at 56° to its shortest bond (to In) and η = 0.06.", "By Löwdin's projections in the DFT code, Ir1's d orbitals hold 8.24 electrons, and dxy + dx²−y² − (dxz + dyz)/2 − dz² is +0.04, with z along the axis of Vzz; Ir2's d orbitals hold 8.23 electrons, and dxy + dx²−y² − (dxz + dyz)/2 − dz² is −0.02, with z along the axis of Vzz. These counts move charge from anions to cations, so they compare only between sites with like neighbours, and to about 0.03 electron. A positive imbalance makes Vzz more positive, but uneven p orbitals, which aren't counted, often outweigh it.", "The isomer shift is against Ir metal, from the density at the nucleus by a straight line that is fitted to the measured shifts of 7 sites. So few sites make the known error itself unsure, and five of them are complex ions, which we calculated in salts of our own choice."]}, "run_times": {"this_property": ["r²SCAN single point with electric field gradients (28 atoms, 180 k-points): 89 s on 4 vCPUs (Intel Xeon).", "r²SCAN single point with electric field gradients on a coarser k-mesh as a check (28 atoms, 96 k-points): 3.1 min on 4 vCPUs (Intel Xeon).", "r²SCAN single point (28 atoms, 144 k-points): 64 s on 16 vCPUs (Intel Xeon).", "Together these used 36 vCPU-minutes."]}}